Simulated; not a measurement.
{"material": "Ni(111) on W-ended W₂B(001) (CuAl₂ structure)", "family": "metal films on ceramics with which they would react", "design": {"metal": "Ni(111)", "substrate": "W2B(001):W"}, "interface": "Ni(111) on W-ended W₂B(001) (CuAl₂ structure)", "metal_structure": "fcc", "model": "A clean film on a clean face, at 0 K. It is strained to a common cell with at least six of its atoms to a layer, and never to a smaller one or a multiple of that, even where the two lattices match, so it usually meets the face at many different sites. The work of adhesion is the work to part them, or twice the metal's surface energy if that is less. The contact angle follows from it by the Young–Dupré equation.", "method": "r²SCAN+rVV10 with PAW at 450 eV, in the DFT code. The learned potential PET-MAD searched for the face's reconstruction and the film's placing, and DFT relaxed the lowest that it found, with the ceramic's lower half held and the film's outer layers rigid. There is no dipole correction. Each material's crystal and surface energy, and an insulator's band edges, were calculated once beforehand, and aren't among this design's timed runs.", "check_against_measurements": {"summary": "This method failed its check. On 45 pairs that would react, changes in the work of adhesion were 1.3 J/m² from those of liquid drops, mostly read at second hand, where 0.45 was allowed and predicting none gives 0.94. Under half of the large changes had the right sign. The drops' works were divided by 0.78, for temperature. A real drop lies on the products of its reaction, while this film lies on the unreacted crystal. The angle was not scored, and the height and any barrier are unchecked.", "properties": {}}, "warnings": ["This face's ending names its highest atoms, or an ionic crystal's highest cation, which needn't make up its whole outer plane.", "The pair was screened for reactions by a potential with no spin, which can miss this metal's."], "work_of_adhesion_J_per_m2": 4.94, "work_to_part_J_per_m2": 5.59, "work_to_part_before_sides_relax_J_per_m2": 6.04, "work_to_part_by_PET_MAD_J_per_m2": 5.39, "given_back_as_sides_relax_J_per_m2": {"film": 0.3, "ceramic": 0.16}, "contact_angle_degrees": 0, "metal_surface_energy_J_per_m2": 2.47, "ceramic_surface_energy_mean_of_both_faces_J_per_m2": 3.58, "first_layer_above_highest_ceramic_atom_angstrom": 2.05, "first_layer_to_nearest_ceramic_atom": {"Ni–W": {"least_angstrom": 2.34, "mean_angstrom": 2.47, "film_atoms": 23, "film_atoms_near_the_least": 22, "near_means_within_angstrom": 0.35}, "Ni–B": {"least_angstrom": 3.02, "mean_angstrom": 3.61, "film_atoms": 23, "film_atoms_near_the_least": 3, "near_means_within_angstrom": 0.35}}, "in_the_top_angstrom_of_a_cell_of_the_bare_face": "4 W and 1 B", "area_angstrom2": 123.2, "film_principal_strains": [0.0618, -0.03], "angle_as_laid_between_film_shortest_in_plane_bond_and_face_shortest_repeat_degrees": 11.3, "k_mesh": [3, 3, 1], "crystals": ["W₂B is indexed in I4/mcm, with a = 5.551 Å, c = 4.748 Å, as DFT relaxed it. It started from the Crystallography Open Database's entry 1511333, which PET-MAD relaxed first."], "structure_relaxed_by_PET_MAD": {"cell_angstrom": [[11.102, 0.0, 0.0], [0.0, 11.102, 0.0], [0.0, 0.0, 26.928]], "elements": ["W", "W", "W", "W", "W", "W", "W", "W", "W", "W", "W", "W", "W", "W", "W", "W", "B", "B", "B", "B", "B", "B", "B", "B", "W", "W", "W", "W", "W", "W", "W", "W", "W", "W", "W", "W", "W", "W", "W", "W", "B", "B", "B", "B", "B", "B", "B", "B", "W", "W", "W", "W", "W", "W", "W", "W", "W", "W", "W", "W", "W", "W", "W", "W", "B", "B", "B", "B", "B", "B", "B", "B", "W", "W", "W", "W", "W", "W", "W", "W", "W", "W", "W", "W", "W", "W", "W", "W", "B", "B", "B", "B", "B", "B", "B", "B", "Ni", "Ni", "Ni", "Ni", "Ni", "Ni", "Ni", "Ni", "Ni", "Ni", "Ni", "Ni", "Ni", "Ni", "Ni", "Ni", "Ni", "Ni", "Ni", "Ni", "Ni", "Ni", "Ni", "Ni", "Ni", "Ni", "Ni", "Ni", "Ni", "Ni", "Ni", "Ni", "Ni", "Ni", "Ni", "Ni", "Ni", "Ni", "Ni", "Ni", "Ni", "Ni", "Ni", "Ni", "Ni", "Ni", "Ni", "Ni", "Ni", "Ni", "Ni", "Ni", "Ni", "Ni", "Ni", "Ni", "Ni", "Ni", "Ni", "Ni", "Ni", "Ni", "Ni", "Ni", "Ni", "Ni", "Ni", "Ni", "Ni", "Ni", "Ni", "Ni", "Ni", "Ni", "Ni", "Ni", "Ni", "Ni", "Ni", "Ni", "Ni", "Ni", "Ni", "Ni", "Ni", "Ni", "Ni", "Ni", "Ni", "Ni", "Ni", "Ni"], "positions_angstrom": [[4.635, 9.228, 13.354], [4.563, 3.706, 13.357], [10.099, 9.412, 13.396], [10.109, 3.788, 13.352], [0.898, 7.397, 13.317], [1.007, 1.843, 13.377], [6.559, 7.277, 13.404], [6.534, 1.776, 13.366], [1.926, 10.13, 13.383], [1.724, 4.549, 13.344], [7.306, 10.139, 13.404], [7.359, 4.574, 13.345], [3.667, 6.442, 13.362], [3.796, 1.013, 13.346], [9.337, 6.531, 13.382], [9.299, 0.992, 13.361], [2.784, 8.3, 12.21], [2.776, 2.779, 12.144], [8.328, 8.336, 12.254], [8.323, 2.778, 12.165], [0.048, 11.127, 12.243], [-0.008, 5.554, 12.116], [5.547, 11.092, 12.148], [5.527, 5.532, 12.222], [1.835, 6.497, 10.979], [1.838, 0.937, 10.99], [7.382, 6.5, 10.998], [7.392, 0.942, 10.981], [3.72, 10.147, 10.994], [3.716, 4.612, 10.982], [9.272, 10.17, 11.001], [9.253, 4.617, 10.972], [4.608, 7.373, 11.008], [4.616, 1.831, 10.959], [10.146, 7.408, 10.988], [10.162, 1.837, 10.992], [0.948, 9.279, 11.011], [0.93, 3.714, 10.956], [6.505, 9.254, 10.998], [6.485, 3.714, 10.984], [0.0, -0.001, 9.792], [-0.007, 5.562, 9.822], [5.558, -0.012, 9.82], [5.555, 5.551, 9.79], [2.776, 8.325, 9.801], [2.775, 2.771, 9.811], [8.325, 8.33, 9.793], [8.326, 2.773, 9.805], [4.608, 9.269, 8.586], [4.608, 3.718, 8.586], [10.159, 9.269, 8.586], [10.159, 3.718, 8.586], [0.943, 7.384, 8.586], [0.943, 1.833, 8.586], [6.494, 7.384, 8.586], [6.494, 1.833, 8.586], [1.833, 10.159, 8.586], [1.833, 4.608, 8.586], [7.384, 10.159, 8.586], [7.384, 4.608, 8.586], [3.718, 6.494, 8.586], [3.718, 0.943, 8.586], [9.269, 6.494, 8.586], [9.269, 0.943, 8.586], [2.775, 8.326, 7.439], [2.775, 2.775, 7.439], [8.326, 8.326, 7.439], [8.326, 2.775, 7.439], [0.0, 0.0, 7.448], [0.0, 5.551, 7.448], [5.551, 0.0, 7.448], [5.551, 5.551, 7.448], [1.818, 6.512, 6.24], [1.818, 0.961, 6.24], [7.369, 6.512, 6.24], [7.369, 0.961, 6.24], [3.733, 10.14, 6.24], [3.733, 4.589, 6.24], [9.284, 10.14, 6.24], [9.284, 4.589, 6.24], [4.59, 7.369, 6.24], [4.59, 1.819, 6.24], [10.14, 7.369, 6.24], [10.14, 1.819, 6.24], [0.961, 9.283, 6.24], [0.961, 3.732, 6.24], [6.512, 9.283, 6.24], [6.512, 3.732, 6.24], [0.0, 11.101, 5.51], [0.0, 5.55, 5.51], [5.551, 11.101, 5.51], [5.551, 5.55, 5.51], [2.776, 8.326, 5.5], [2.776, 2.775, 5.5], [8.326, 8.326, 5.5], [8.326, 2.775, 5.5], [10.548, 8.202, 15.433], [12.155, 9.953, 15.558], [11.88, 12.393, 15.639], [11.57, 14.734, 15.415], [11.116, 5.901, 15.201], [14.682, 9.284, 15.516], [14.083, 11.535, 15.512], [13.844, 13.973, 15.179], [13.531, 16.474, 15.5], [12.988, 7.662, 15.477], [16.57, 10.872, 15.171], [16.089, 13.152, 15.414], [15.745, 15.611, 15.575], [15.52, 7.047, 15.497], [19.444, 9.486, 15.491], [18.755, 11.929, 15.388], [18.13, 14.391, 15.436], [17.68, 16.856, 15.471], [17.313, 8.609, 15.446], [10.028, 11.01, 15.507], [9.536, 13.468, 15.451], [20.064, 15.868, 15.382], [19.488, 7.161, 15.506], [9.933, 7.147, 17.45], [11.854, 8.621, 17.491], [11.383, 11.084, 17.542], [10.893, 13.512, 17.49], [10.43, 15.877, 17.394], [14.286, 7.734, 17.489], [13.741, 10.148, 17.512], [13.331, 12.592, 17.493], [12.869, 14.971, 17.43], [12.332, 6.253, 17.419], [16.175, 9.182, 17.459], [15.695, 11.583, 17.399], [15.226, 14.036, 17.446], [14.775, 16.469, 17.53], [18.642, 8.222, 17.487], [18.111, 10.58, 17.354], [17.642, 12.977, 17.413], [17.195, 15.412, 17.472], [16.746, 6.763, 17.494], [9.525, 9.601, 17.496], [20.055, 12.032, 17.464], [19.572, 14.447, 17.429], [19.107, 16.861, 17.462], [9.432, 5.84, 19.427], [11.363, 7.288, 19.427], [10.88, 9.701, 19.427], [10.397, 12.114, 19.427], [9.915, 14.528, 19.427], [13.776, 6.322, 19.427], [13.294, 8.736, 19.427], [12.811, 11.149, 19.427], [12.328, 13.562, 19.427], [11.846, 15.976, 19.427], [15.707, 7.77, 19.427], [15.224, 10.184, 19.427], [14.742, 12.597, 19.427], [14.259, 15.01, 19.427], [18.12, 6.805, 19.427], [17.638, 9.218, 19.427], [17.155, 11.632, 19.427], [16.672, 14.045, 19.427], [16.19, 16.458, 19.427], [20.051, 8.253, 19.427], [19.568, 10.666, 19.427], [19.086, 13.08, 19.427], [18.603, 15.493, 19.427], [10.398, 8.414, 21.428], [12.328, 9.862, 21.428], [11.846, 12.275, 21.428], [11.363, 14.689, 21.428], [10.88, 6.0, 21.428], [14.742, 8.896, 21.428], [14.259, 11.31, 21.428], [13.776, 13.723, 21.428], [13.294, 16.137, 21.428], [12.811, 7.448, 21.428], [16.672, 10.344, 21.428], [16.19, 12.758, 21.428], [15.707, 15.171, 21.428], [15.224, 6.483, 21.428], [19.086, 9.379, 21.428], [18.603, 11.793, 21.428], [18.12, 14.206, 21.428], [17.638, 16.619, 21.428], [17.155, 7.931, 21.428], [9.915, 10.827, 21.428], [9.432, 13.241, 21.428], [20.051, 15.654, 21.428], [19.568, 6.966, 21.428]]}, "structure_relaxed_by_DFT": {"cell_angstrom": [[11.102, 0.0, 0.0], [0.0, 11.102, 0.0], [0.0, 0.0, 26.928]], "elements": ["W", "W", "W", "W", "W", "W", "W", "W", "W", "W", "W", "W", "W", "W", "W", "W", "B", "B", "B", "B", "B", "B", "B", "B", "W", "W", "W", "W", "W", "W", "W", "W", "W", "W", "W", "W", "W", "W", "W", "W", "B", "B", "B", "B", "B", "B", "B", "B", "W", "W", "W", "W", "W", "W", "W", "W", "W", "W", "W", "W", "W", "W", "W", "W", "B", "B", "B", "B", "B", "B", "B", "B", "W", "W", "W", "W", "W", "W", "W", "W", "W", "W", "W", "W", "W", "W", "W", "W", "B", "B", "B", "B", "B", "B", "B", "B", "Ni", "Ni", "Ni", "Ni", "Ni", "Ni", "Ni", "Ni", "Ni", "Ni", "Ni", "Ni", "Ni", "Ni", "Ni", "Ni", "Ni", "Ni", "Ni", "Ni", "Ni", "Ni", "Ni", "Ni", "Ni", "Ni", "Ni", "Ni", "Ni", "Ni", "Ni", "Ni", "Ni", "Ni", "Ni", "Ni", "Ni", "Ni", "Ni", "Ni", "Ni", "Ni", "Ni", "Ni", "Ni", "Ni", "Ni", "Ni", "Ni", "Ni", "Ni", "Ni", "Ni", "Ni", "Ni", "Ni", "Ni", "Ni", "Ni", "Ni", "Ni", "Ni", "Ni", "Ni", "Ni", "Ni", "Ni", "Ni", "Ni", "Ni", "Ni", "Ni", "Ni", "Ni", "Ni", "Ni", "Ni", "Ni", "Ni", "Ni", "Ni", "Ni", "Ni", "Ni", "Ni", "Ni", "Ni", "Ni", "Ni", "Ni", "Ni", "Ni"], "positions_angstrom": [[4.658, 9.209, 13.326], [4.57, 3.683, 13.335], [10.098, 9.396, 13.372], [10.124, 3.772, 13.325], [0.882, 7.421, 13.301], [0.987, 1.867, 13.342], [6.547, 7.276, 13.381], [6.515, 1.782, 13.333], [1.916, 10.132, 13.366], [1.727, 4.568, 13.319], [7.301, 10.142, 13.371], [7.364, 4.577, 13.333], [3.655, 6.476, 13.351], [3.793, 0.994, 13.318], [9.349, 6.514, 13.359], [9.288, 0.986, 13.345], [2.779, 8.314, 12.187], [2.774, 2.78, 12.154], [8.324, 8.328, 12.254], [8.321, 2.776, 12.158], [0.04, 11.126, 12.228], [-0.013, 5.561, 12.11], [5.553, 11.086, 12.137], [5.52, 5.53, 12.217], [1.827, 6.502, 10.956], [1.835, 0.94, 10.964], [7.377, 6.503, 10.974], [7.385, 0.942, 10.958], [3.728, 10.146, 10.966], [3.716, 4.604, 10.96], [9.276, 10.155, 10.974], [9.259, 4.608, 10.95], [4.602, 7.363, 10.974], [4.609, 1.82, 10.943], [10.14, 7.406, 10.958], [10.16, 1.832, 10.961], [0.953, 9.289, 10.977], [0.941, 3.726, 10.94], [6.509, 9.252, 10.964], [6.489, 3.719, 10.957], [-0.002, 0.001, 9.793], [-0.007, 5.564, 9.812], [5.555, -0.014, 9.808], [5.553, 5.55, 9.794], [2.776, 8.327, 9.804], [2.775, 2.773, 9.799], [8.324, 8.328, 9.777], [8.325, 2.773, 9.803], [4.608, 9.269, 8.586], [4.608, 3.718, 8.586], [10.159, 9.269, 8.586], [10.159, 3.718, 8.586], [0.943, 7.384, 8.586], [0.943, 1.833, 8.586], [6.494, 7.384, 8.586], [6.494, 1.833, 8.586], [1.833, 10.159, 8.586], [1.833, 4.608, 8.586], [7.384, 10.159, 8.586], [7.384, 4.608, 8.586], [3.718, 6.494, 8.586], [3.718, 0.943, 8.586], [9.269, 6.494, 8.586], [9.269, 0.943, 8.586], [2.775, 8.326, 7.439], [2.775, 2.775, 7.439], [8.326, 8.326, 7.439], [8.326, 2.775, 7.439], [0.0, 0.0, 7.448], [0.0, 5.551, 7.448], [5.551, 0.0, 7.448], [5.551, 5.551, 7.448], [1.818, 6.512, 6.24], [1.818, 0.961, 6.24], [7.369, 6.512, 6.24], [7.369, 0.961, 6.24], [3.733, 10.14, 6.24], [3.733, 4.589, 6.24], [9.284, 10.14, 6.24], [9.284, 4.589, 6.24], [4.59, 7.369, 6.24], [4.59, 1.819, 6.24], [10.14, 7.369, 6.24], [10.14, 1.819, 6.24], [0.961, 9.283, 6.24], [0.961, 3.732, 6.24], [6.512, 9.283, 6.24], [6.512, 3.732, 6.24], [0.0, 11.101, 5.51], [0.0, 5.55, 5.51], [5.551, 11.101, 5.51], [5.551, 5.55, 5.51], [2.776, 8.326, 5.5], [2.776, 2.775, 5.5], [8.326, 8.326, 5.5], [8.326, 2.775, 5.5], [10.574, 8.247, 15.429], [12.199, 9.956, 15.554], [11.896, 12.358, 15.593], [11.58, 14.727, 15.396], [11.11, 5.923, 15.205], [14.7, 9.223, 15.488], [14.131, 11.489, 15.5], [13.851, 13.934, 15.169], [13.538, 16.42, 15.491], [13.007, 7.617, 15.454], [16.599, 10.824, 15.169], [16.103, 13.112, 15.397], [15.764, 15.563, 15.558], [15.479, 6.931, 15.534], [19.406, 9.477, 15.48], [18.766, 11.929, 15.361], [18.139, 14.385, 15.43], [17.683, 16.866, 15.455], [17.272, 8.513, 15.442], [10.037, 10.971, 15.476], [9.545, 13.458, 15.441], [20.057, 15.865, 15.356], [19.5, 7.171, 15.49], [9.952, 7.143, 17.439], [11.88, 8.616, 17.488], [11.393, 11.075, 17.537], [10.921, 13.491, 17.478], [10.448, 15.859, 17.389], [14.294, 7.733, 17.496], [13.754, 10.138, 17.504], [13.34, 12.569, 17.48], [12.886, 14.957, 17.429], [12.35, 6.246, 17.425], [16.178, 9.187, 17.462], [15.706, 11.587, 17.411], [15.243, 14.03, 17.441], [14.79, 16.467, 17.524], [18.654, 8.22, 17.489], [18.131, 10.577, 17.367], [17.659, 12.973, 17.413], [17.211, 15.411, 17.469], [16.769, 6.763, 17.5], [9.545, 9.591, 17.481], [20.076, 12.034, 17.45], [19.588, 14.452, 17.428], [19.119, 16.861, 17.458], [9.453, 5.852, 19.432], [11.384, 7.3, 19.432], [10.901, 9.713, 19.432], [10.418, 12.127, 19.432], [9.936, 14.54, 19.432], [13.797, 6.334, 19.432], [13.314, 8.748, 19.432], [12.832, 11.161, 19.432], [12.349, 13.575, 19.432], [11.866, 15.988, 19.432], [15.728, 7.783, 19.432], [15.245, 10.196, 19.432], [14.762, 12.609, 19.432], [14.28, 15.023, 19.432], [18.141, 6.817, 19.432], [17.658, 9.231, 19.432], [17.176, 11.644, 19.432], [16.693, 14.057, 19.432], [16.21, 16.471, 19.432], [20.072, 8.265, 19.432], [19.589, 10.679, 19.432], [19.106, 13.092, 19.432], [18.624, 15.505, 19.432], [10.418, 8.426, 21.433], [12.349, 9.874, 21.433], [11.866, 12.288, 21.433], [11.384, 14.701, 21.433], [10.901, 6.013, 21.433], [14.762, 8.909, 21.433], [14.28, 11.322, 21.433], [13.797, 13.736, 21.433], [13.314, 16.149, 21.433], [12.832, 7.461, 21.433], [16.693, 10.357, 21.433], [16.21, 12.77, 21.433], [15.728, 15.184, 21.433], [15.245, 6.495, 21.433], [19.106, 9.392, 21.433], [18.624, 11.805, 21.433], [18.141, 14.218, 21.433], [17.658, 16.632, 21.433], [17.176, 7.943, 21.433], [9.936, 10.84, 21.433], [9.453, 13.253, 21.433], [20.072, 15.666, 21.433], [19.589, 6.978, 21.433]]}, "work_of_adhesion_is_capped": "The calculated work to part is larger than the metal's own work of cohesion, so the work of adhesion is the latter. The work to part is the interface's, and a margin of under about 0.1 J/m² doesn't settle which would break first.", "notes_on_the_results": {"warnings": ["By PET-MAD's energies of known phases, these two would react, by 0.16 eV an atom. This is their contact before any new phase has grown."]}, "run_times": ["search of a film's placings with PET-MAD (188 atoms): 85 s on 16 vCPUs (Intel Xeon).", "r²SCAN+rVV10 relaxation of a slab (188 atoms): 1,522 s on 60 vCPUs (Intel Xeon).", "r²SCAN+rVV10 relaxation of a slab, 4 runs (92 to 96 atoms): 218 to 4,949 s each on 16 vCPUs (Intel Xeon)."]}